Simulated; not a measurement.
{"title": "In(CH₃)₃(g) + H* → In(CH₃)₂* + CH₄(g), at a surface N adatom on H-covered GaN(0001)-2×2 with N adatoms", "sort": "exchange with a surface group", "process": "epitaxy on GaN from the vapour, or its doping, pretreatment or contamination", "equation": "In(CH₃)₃(g) + H* → In(CH₃)₂* + CH₄(g)", "surface": "H-covered GaN(0001)-2×2 with N adatoms: the face that ends in Ga, with one adatom over a hollow and one rest atom in each 2×2 unit. Each dangling bond bears H. The site is a surface N atom. In the equation, * marks a group on the surface.", "molecules": ["trimethylindium"], "series": [{"series": "exchange with a surface group, as the reaction changes (crystal: GaN; face: (0001)-2×2 with N adatoms; cover of the other sites: H; at a surface N adatom)", "what_changes": "the reaction", "here": "In(CH₃)₃(g) + H* → In(CH₃)₂* + CH₄(g)"}, {"series": "exchange with a surface group, as the face changes (reaction: In(CH₃)₃(g) + H* → In(CH₃)₂* + CH₄(g); crystal: GaN; cover of the other sites: H)", "what_changes": "the face", "here": "(0001)-2×2 with N adatoms, at a surface N adatom"}, {"series": "exchange with a surface group, as the crystal changes (reaction: In(CH₃)₃(g) + H* → In(CH₃)₂* + CH₄(g); face: (0001)-2×2 with N adatoms; cover of the other sites: H; at a surface N adatom)", "what_changes": "the crystal", "here": "GaN"}], "method": {"slab": "The slab has 8 atomic layers, and was built at the bulk's r²SCAN+rVV10 lattice constants. Its lowest two layers are held, as is the underside's ending of H on three dangling bonds in four and BF₃ on the fourth. The top's reconstruction and cover were chosen, and weren't tested against others. For this record DFT relaxed all but the 45 held atoms of the slab's 126 (Ga₄₈B₃N₅₁H₁₅F₉), in a periodic cell of 11.01 by 11.01 Å at 120° (1.05 nm²) that is 30 Å high.", "dft": "Plane-wave PAW DFT in our DFT code, with a cutoff of 570 eV (around which the plane waves fade out), a 2×2 mesh of k-points shifted from Γ by 0.5 and 0.5 of a step, Gaussian smearing of 0.02 eV and a dipole correction. Each gas is one molecule in a box, at the same cutoff. Structures were converged on r²SCAN+rVV10's own forces, to 0.03 eV/Å unless a doubt says otherwise, by our optimiser, in which a learned potential only chooses the next point. Each energy is then a single point with a search for lower electronic states, magnetic ones included. The values in HSE06-D3(BJ), rev-vdW-DF2, RPBE and ωB97M-V are such single points on r²SCAN+rVV10's structures, and not those methods' own minima or saddles. RPBE has no dispersion term, so can put a state that dispersion binds, as it does a large adsorbed molecule, far too high.", "search": "Paths were searched with the potential PET-MAD (PET-MAD-S 1.6, learned from r²SCAN without spin), with D3(BJ) added. From 1 choice of reacting atoms it relaxed 110 poses with the bonds half made, tried to climb from 16 of them to saddles, and drove the bonds from 10 other starts, and found 26 paths, repeats included. 3 of the lowest paths were then tried in DFT. The record gives one that runs downhill from the gas if there is one, and otherwise the lowest, preferring those without side reactions. Each saddle has a negative curvature in DFT, and was followed down on both sides. A lower path, or another reaction altogether, may exist. Any barrier between the gas and the path's start wasn't searched for in DFT.", "zero_point_terms": "They are harmonic, from the vibrations of 18 atoms at and around the reacting bonds, with all the others held. Each is for r²SCAN+rVV10's own states, and needn't suit a method whose value is between others.", "warnings": "The optimiser's points go through the program's interface for dynamics, which can warn of a trajectory's energy whenever the search jumps to an unrelated structure. A real change of electronic state at a given structure shows against its single point, and is then listed as a doubt."}, "known_errors": ["This sort of step hasn't been checked against measurements. Where 17 of our saddles' energies from the gas were set against experiments, mostly for small molecules on silicon and metals, r²SCAN+rVV10 was off by 0.38 eV on average (70% of their mean size), and too low in 16. On the same structures the error was 0.30 eV (55%) in rev-vdW-DF2, 0.28 eV (51%) in RPBE.", "In 94 random steps of this kind, a second search with two to four times the tries found a path more than 0.1 eV lower, or one with no barrier, in 6, where barriers averaged 1.0 eV. Six slower ones hadn't ended, and neither search can find a mechanism that wasn't among its routes.", "On our structures, mostly of non-metals, VASP's single points repeated 133 of r²SCAN+rVV10's barriers to 0.008 eV on average (1% of their mean size), and 159 reaction energies to 0.012 eV (1%). A finer k-mesh moved such values by under 0.01 eV on average (under 1%), and by 0.17 eV at most.", "Energies are electronic ones, extrapolated to no smearing, with no zero-point, thermal or entropy terms and no spin–orbit coupling. They hold for this slab and coverage, and the slab's size wasn't varied for this case."], "reacting_bonds": {"site_and_mechanism": "the molecule's C atom bonds to the surface group's H atom, and the rest of the molecule stays on the surface", "bonds_to_form": ["C128–H125"], "bonds_to_break": ["In127–C128", "N119–H125"], "pairs_that_the_search_drew_together": ["In127–N119"]}, "outcome": "One saddle was found on the path.", "values": [{"quantity": "barrier", "definition": "The energy of the saddle less that of the adsorbed complex. The path itself starts 0.35 eV above the latter, and no barrier between those two was calculated.", "eV": {"r²SCAN+rVV10": 1.33, "HSE06-D3(BJ)": 1.45, "rev-vdW-DF2": 1.31, "RPBE": 1.4, "ωB97M-V": 1.54}, "agreement": "The slab's 4 methods with dispersion span 0.23 eV, or 17% of r²SCAN+rVV10's value.", "zero_point_term_to_add_eV": {"r²SCAN+rVV10": -0.1}}, {"quantity": "saddle's energy from the gas", "definition": "The energy of the saddle less that of the reactants apart. It's negative where the saddle lies below the gas's level.", "eV": {"r²SCAN+rVV10": 0.4, "HSE06-D3(BJ)": 0.36, "rev-vdW-DF2": 0.55, "RPBE": 1.43, "ωB97M-V": 0.62}, "agreement": "The slab's 4 methods with dispersion agree on the sign, and span 0.26 eV, or 65% of r²SCAN+rVV10's value. RPBE, without dispersion, has the same sign as r²SCAN+rVV10.", "zero_point_term_to_add_eV": {"r²SCAN+rVV10": -0.09}}, {"quantity": "reverse barrier", "definition": "The energy of the saddle less that of the path's end.", "eV": {"r²SCAN+rVV10": 1.53, "HSE06-D3(BJ)": 1.57, "rev-vdW-DF2": 1.55, "RPBE": 1.73, "ωB97M-V": 1.71}, "agreement": "The slab's 4 methods with dispersion span 0.18 eV, or 12% of r²SCAN+rVV10's value.", "zero_point_term_to_add_eV": {"r²SCAN+rVV10": -0.13}}, {"quantity": "largest rise", "definition": "Each method's own largest rise from one state to a later one, between the reactants and the products, among the states that it calculated. In r²SCAN+rVV10 it's from the adsorbed complex to the saddle.", "eV": {"r²SCAN+rVV10": 1.33, "HSE06-D3(BJ)": 1.45, "rev-vdW-DF2": 1.31, "RPBE": 1.43, "ωB97M-V": 1.54}, "agreement": "The slab's 4 methods with dispersion span 0.23 eV, or 17% of r²SCAN+rVV10's value.", "zero_point_term_to_add_eV": {"r²SCAN+rVV10": -0.1}}, {"quantity": "adsorption energy", "definition": "The energy of the adsorbed complex less that of the reactants apart. It's negative where the gas binds, before it reacts. Only places near the reacting sites were searched.", "eV": {"r²SCAN+rVV10": -0.93, "HSE06-D3(BJ)": -1.09, "rev-vdW-DF2": -0.77, "RPBE": 0.03, "ωB97M-V": -0.92}, "agreement": "The slab's 4 methods with dispersion agree on the sign, and span 0.32 eV, or 34% of r²SCAN+rVV10's value.", "zero_point_term_to_add_eV": {"r²SCAN+rVV10": 0.01}}, {"quantity": "reaction energy", "definition": "The energy of the products apart less that of the reactants apart. It's negative where the step releases energy. The surface after was relaxed from this path's end, and may not be in its lowest form.", "eV": {"r²SCAN+rVV10": -0.85, "HSE06-D3(BJ)": -0.92, "rev-vdW-DF2": -0.79, "RPBE": -0.42, "ωB97M-V": -0.79}, "agreement": "The slab's 4 methods with dispersion agree on the sign, and span 0.13 eV, or 15% of r²SCAN+rVV10's value. RPBE, without dispersion, has the same sign as r²SCAN+rVV10.", "zero_point_term_to_add_eV": {"r²SCAN+rVV10": 0.0}}, {"quantity": "reaction energy before anything leaves", "definition": "The energy of the path's end less that of the reactants apart.", "eV": {"r²SCAN+rVV10": -1.12, "HSE06-D3(BJ)": -1.21, "rev-vdW-DF2": -1.0, "RPBE": -0.3, "ωB97M-V": -1.1}, "agreement": "The slab's 4 methods with dispersion agree on the sign, and span 0.21 eV, or 19% of r²SCAN+rVV10's value. RPBE, without dispersion, has the same sign as r²SCAN+rVV10.", "zero_point_term_to_add_eV": {"r²SCAN+rVV10": 0.04}}, {"quantity": "desorption energy of what leaves", "definition": "The energy of the products apart less that of the path's end. It includes the surface's relaxation afterwards, and no barrier to it was searched for.", "eV": {"r²SCAN+rVV10": 0.27, "HSE06-D3(BJ)": 0.29, "rev-vdW-DF2": 0.21, "RPBE": -0.12, "ωB97M-V": 0.3}, "agreement": "The slab's 4 methods with dispersion agree on the sign, and span 0.09 eV, or 33% of r²SCAN+rVV10's value. RPBE, without dispersion, has the opposite sign to r²SCAN+rVV10.", "zero_point_term_to_add_eV": {"r²SCAN+rVV10": -0.05}}], "rate_constants": {"about": "log₁₀ of rates in s⁻¹ over one saddle at one site, by harmonic transition-state theory. Each takes its method's energies, and r²SCAN+rVV10's quantum vibrations of the atoms that the zero-point terms cover, with those under 50 cm⁻¹ raised to that. The spread is that of the methods with dispersion. It isn't the whole error, since tunnelling, other paths, anharmonic motion and the other atoms' entropy are left out. None is given where a barrier is too low for the theory, or from a molecule that the method binds by under 3kT. They haven't been checked against measurements, and aren't rates of growth or etching.", "tables": [{"of": "From the gas over the saddle. It's for a free site and an ideal gas at 1 Torr, and holds while adsorbed molecules mostly desorb again. None is given where they would mostly fill the site.", "rates": [{"celsius": 700, "log10_per_second": {"r²SCAN+rVV10": -1.2, "HSE06-D3(BJ)": -1.0, "rev-vdW-DF2": -2.0, "RPBE": -6.6, "ωB97M-V": -2.3}, "spread_in_decades": 1.3}, {"celsius": 900, "log10_per_second": {"r²SCAN+rVV10": -0.8, "HSE06-D3(BJ)": -0.6, "rev-vdW-DF2": -1.4, "RPBE": -5.2, "ωB97M-V": -1.7}, "spread_in_decades": 1.1}, {"celsius": 1100, "log10_per_second": {"r²SCAN+rVV10": -0.5, "HSE06-D3(BJ)": -0.3, "rev-vdW-DF2": -1.0, "RPBE": -4.2, "ωB97M-V": -1.2}, "spread_in_decades": 0.9}]}, {"of": "From the adsorbed complex over the saddle. The molecule can desorb instead, so this doesn't rank gases by how readily they react.", "rates": [{"celsius": 700, "log10_per_second": {"r²SCAN+rVV10": 5.7, "HSE06-D3(BJ)": 5.1, "rev-vdW-DF2": 5.8, "RPBE": null, "ωB97M-V": 4.7}, "spread_in_decades": 1.1}, {"celsius": 900, "log10_per_second": {"r²SCAN+rVV10": 6.8, "HSE06-D3(BJ)": 6.3, "rev-vdW-DF2": 6.9, "RPBE": null, "ωB97M-V": 6.0}, "spread_in_decades": 0.9}, {"celsius": 1100, "log10_per_second": {"r²SCAN+rVV10": 7.6, "HSE06-D3(BJ)": 7.2, "rev-vdW-DF2": 7.7, "RPBE": null, "ωB97M-V": 6.9}, "spread_in_decades": 0.8}]}, {"of": "Backwards from the path's end over the saddle. The molecule can desorb instead, so this doesn't rank gases by how readily they react.", "rates": [{"celsius": 700, "log10_per_second": {"r²SCAN+rVV10": null, "HSE06-D3(BJ)": null, "rev-vdW-DF2": null, "RPBE": null, "ωB97M-V": 3.4}}]}]}, "states": {"about": "All of these are r²SCAN+rVV10's, unless a key names another method. An atom's number is its place in the cell, and a bonded neighbour is any atom within about 1.3 times the sum of the covalent radii, which at a saddle can be a mere contact. Energies count from the surface before the step, with any arriving gas far away. An imaginary wavenumber is from DFT's curvature along a direction that the optimiser's model gave, so its size is a lower limit. Stiff vibrations are the harmonic ones above 1300 cm⁻¹, of the atoms around the reacting bonds alone. A slab's gap and edges are those of the whole thin slab at its k-points, surface states and underside included, so they aren't the material's own. Those points omit Γ, so they can overstate even the slab's gap, and serve only to compare states. Where a molecule has no bound empty level, its LUMO is a state of its box. The dipole is the whole cell's, and is positive where its positive end is on top.", "in_order": [{"state": "the surface before the step", "is": "a minimum", "lengths_Å": {"N119–H125": 1.02}, "stiff_vibrations_per_cm": [3511], "bonded_neighbours_Å": {"N119": "H125 1.02, Ga10 2.06, Ga7 2.06, Ga6 2.06", "H125": "N119 1.02"}, "bader_charges_e": {"N119": -1.41, "H125": 0.37}, "gap_eV": {"r²SCAN+rVV10": 2.74, "HSE06-D3(BJ)": 3.58}, "band_edges_from_the_vacuum_eV": {"r²SCAN+rVV10": {"highest_filled": -5.55, "lowest_empty": -2.81}, "HSE06-D3(BJ)": {"highest_filled": -6.02, "lowest_empty": -2.44}}, "dipole_e_Å": 1.57}, {"state": "the arriving gas", "is": "a molecule of InC₃H₉", "lengths_Å": {"In127–C128": 2.17}, "bonded_neighbours_Å": {"In127": "C128 2.17, C132 2.17, C136 2.17", "C128": "H130 1.09, H131 1.09, H129 1.09, In127 2.17"}, "bader_charges_e": {"In127": 1.23, "C128": -0.38}, "homo_lumo_gap_eV": {"r²SCAN+rVV10": 4.76, "HSE06-D3(BJ)": 5.4}}, {"state": "the adsorbed complex", "is": "a minimum off the path, the lowest that was found with the gas whole, which may lie at another site", "energy_eV": -0.93, "lengths_Å": {"In127–C128": 2.19, "In127–H126": 2.0, "In127–Ga3": 3.59}, "bonded_neighbours_Å": {"Ga3": "H126 1.59, N17 1.91, N15 1.91, N13 1.91", "H126": "Ga3 1.59, In127 2.00", "In127": "H126 2.00, C128 2.19, C136 2.19, C132 2.19", "C128": "H131 1.09, H130 1.09, H129 1.09, In127 2.19"}, "bader_charges_e": {"Ga3": 1.57, "H126": -0.48, "In127": 1.23, "C128": -0.38, "sum over the atoms from the gas": -0.11}, "gap_eV": {"r²SCAN+rVV10": 2.74, "HSE06-D3(BJ)": 3.62}, "dipole_e_Å": 1.31, "other_bonds_since_the_reactants": "H126–In127 formed"}, {"state": "the path's start", "is": "a minimum", "energy_eV": -0.58, "lengths_Å": {"C128–H125": 2.4, "In127–C128": 2.19, "N119–H125": 1.02, "In127–N119": 2.77}}, {"state": "the saddle", "is": "a saddle", "energy_eV": 0.4, "lengths_Å": {"C128–H125": 1.44, "In127–C128": 2.46, "N119–H125": 1.33, "In127–N119": 2.33}, "angles_deg": {"In127–C128–H125": 54, "N119–H125–C128": 176}, "imaginary_wavenumber_per_cm": 1438, "bonded_neighbours_Å": {"N119": "H125 1.33, Ga10 2.05, Ga7 2.05, Ga6 2.14, In127 2.33", "H125": "N119 1.33, In127 2.00", "In127": "H125 2.00, C136 2.15, C132 2.15, C128 2.46, N119 2.33", "C128": "H131 1.09, H130 1.09, H129 1.10, In127 2.46"}, "bader_charges_e": {"N119": -1.54, "H125": 0.36, "In127": 1.34, "C128": -0.41}, "gap_eV": {"r²SCAN+rVV10": 2.1, "HSE06-D3(BJ)": 2.96}, "dipole_e_Å": 1.54}, {"state": "the path's end", "is": "a minimum", "energy_eV": -1.12, "lengths_Å": {"C128–H125": 1.09, "In127–C128": 3.47, "N119–H125": 3.44, "In127–N119": 2.09}, "bonded_neighbours_Å": {"N119": "Ga10 2.04, Ga7 2.05, Ga6 2.07, In127 2.09", "H125": "C128 1.09", "In127": "N119 2.09, C132 2.16, C136 2.16", "C128": "H129 1.09, H131 1.09, H130 1.09, H125 1.09"}, "bader_charges_e": {"N119": -1.55, "H125": 0.0, "In127": 1.32, "C128": -0.03}, "gap_eV": {"r²SCAN+rVV10": 2.73, "HSE06-D3(BJ)": 3.58}, "dipole_e_Å": 1.69}, {"state": "the surface after the step", "is": "a minimum", "lengths_Å": {"In127–N119": 2.09}, "bonded_neighbours_Å": {"N119": "Ga10 2.05, Ga7 2.05, Ga6 2.07, In127 2.09", "In127": "N119 2.09, C132 2.16, C136 2.16"}, "bader_charges_e": {"N119": -1.55, "In127": 1.31}, "gap_eV": {"r²SCAN+rVV10": 2.72, "HSE06-D3(BJ)": 3.56}, "band_edges_from_the_vacuum_eV": {"r²SCAN+rVV10": {"highest_filled": -5.38, "lowest_empty": -2.66}, "HSE06-D3(BJ)": {"highest_filled": -5.85, "lowest_empty": -2.29}}, "dipole_e_Å": 1.67}, {"state": "the leaving gas", "is": "a molecule of CH₄", "lengths_Å": {"C128–H125": 1.09}, "bonded_neighbours_Å": {"H125": "C128 1.09", "C128": "H130 1.09, H129 1.09, H131 1.09, H125 1.09"}, "bader_charges_e": {"H125": 0.0, "C128": 0.02}, "homo_lumo_gap_eV": {"r²SCAN+rVV10": 9.74, "HSE06-D3(BJ)": 10.18}}]}, "structures": {"about": "Positions in Å of the reacting groups and the atoms that hold them, with the vacuum along +z. The slab is periodic in its plane, so two bonded atoms may be printed a cell apart. The minima and saddles are r²SCAN+rVV10's.", "the path's start": "Ga6 3.59 3.32 16.39; Ga7 1.07 4.76 16.46; Ga10 3.60 6.22 16.46; N119 2.76 4.76 17.68; H125 2.95 4.44 18.64; In127 1.97 6.10 19.97; C128 2.93 4.44 21.04; H129 2.84 4.59 22.12; H130 2.45 3.49 20.79; H131 3.99 4.37 20.80; C132 -0.18 5.85 19.72; H133 -0.67 5.83 20.69; H134 -0.62 6.65 19.12; H135 -0.37 4.89 19.23; C136 3.26 7.84 19.72; H137 3.52 8.25 20.70; H138 4.19 7.53 19.24; H139 2.79 8.62 19.13", "the saddle": "Ga6 3.58 3.34 16.42; Ga7 1.09 4.77 16.44; Ga10 3.58 6.20 16.44; N119 2.72 4.83 17.70; H125 3.01 4.32 18.89; In127 2.08 5.93 19.64; C128 3.28 3.86 20.24; H129 3.10 4.17 21.28; H130 2.81 2.88 20.14; H131 4.36 3.77 20.14; C132 0.01 5.41 19.93; H133 -0.27 5.43 20.98; H134 -0.63 6.10 19.38; H135 -0.14 4.39 19.55; C136 3.55 7.47 19.92; H137 3.67 7.75 20.97; H138 4.51 7.11 19.54; H139 3.26 8.37 19.36", "the path's end": "Ga6 3.58 3.34 16.44; Ga7 1.10 4.77 16.45; Ga10 3.58 6.20 16.44; N119 2.75 4.79 17.67; H125 5.08 2.79 19.21; In127 2.84 4.97 19.75; C128 4.53 1.95 19.65; H129 4.41 2.11 20.72; H130 3.55 1.85 19.18; H131 5.10 1.03 19.48; C132 1.30 3.88 20.80; H133 1.52 3.76 21.86; H134 0.36 4.43 20.69; H135 1.18 2.91 20.33; C136 4.40 6.35 20.31; H137 4.56 6.41 21.39; H138 5.32 6.04 19.82; H139 4.12 7.34 19.94"}, "run_times": ["relaxations with the learned potential PET-MAD and D3(BJ) (126 atoms): 47 s on 8 vCPUs (AMD EPYC).", "search for the step's paths with the learned potential PET-MAD and D3(BJ) (139 atoms): 2,427 s on 16 vCPUs (AMD EPYC).", "r²SCAN+rVV10 relaxation in our DFT code, with the learned potential PET-MAD choosing the steps, 5 runs (126 to 139 atoms): 82 to 170 s each on 16 vCPUs (AMD EPYC).", "r²SCAN+rVV10 single point in our DFT code, with a search for lower electronic states, 8 runs (126 to 139 atoms): 141 to 221 s each on 16 vCPUs (AMD EPYC).", "r²SCAN+rVV10 relaxation of a molecule in our DFT code, with the learned potential PET-MAD choosing the steps, 2 runs (5 to 13 atoms): 25 to 29 s each on 8 vCPUs (AMD EPYC).", "r²SCAN+rVV10 single point of a molecule in our DFT code, with a search for lower electronic states, 2 runs (5 to 13 atoms): 19 to 27 s each on 8 vCPUs (AMD EPYC).", "r²SCAN+rVV10 search for saddles and their ends in our DFT code, with the learned potential PET-MAD choosing the steps (139 atoms): 1,826 s on 16 vCPUs (AMD EPYC).", "rev-vdW-DF2 single point of a molecule in our DFT code, with a search for lower electronic states, 2 runs (5 to 13 atoms): 18 to 19 s each on 8 vCPUs (AMD EPYC).", "RPBE single point of a molecule in our DFT code, with a search for lower electronic states, 2 runs (5 to 13 atoms): 11 to 12 s each on 8 vCPUs (AMD EPYC).", "HSE06-D3(BJ) single point of a molecule in our DFT code, with a search for lower electronic states, 2 runs (5 to 13 atoms): 17 to 27 s each on 8 vCPUs (AMD EPYC).", "ωB97M-V single point of a molecule in our DFT code, with a search for lower electronic states, 2 runs (5 to 13 atoms): 53 to 111 s each on 8 vCPUs (AMD EPYC).", "rev-vdW-DF2 single point in our DFT code, with a search for lower electronic states (126 atoms): 107 s on 16 vCPUs (AMD EPYC).", "RPBE single point in our DFT code, with a search for lower electronic states (126 atoms): 88 s on 16 vCPUs (AMD EPYC).", "HSE06-D3(BJ) single point in our DFT code, with a search for lower electronic states (126 atoms): 34 s on one H200.", "ωB97M-V single point in our DFT code, with a search for lower electronic states (126 atoms): 74 s on one H200.", "rev-vdW-DF2 single points on 4 structures in our DFT code, with a search for lower electronic states (139 atoms): 587 s on 16 vCPUs (AMD EPYC).", "RPBE single points on 4 structures in our DFT code, with a search for lower electronic states (139 atoms): 486 s on 16 vCPUs (AMD EPYC).", "HSE06-D3(BJ) single points on 4 structures in our DFT code, with a search for lower electronic states (139 atoms): 111 s on one H200.", "ωB97M-V single points on 4 structures in our DFT code, with a search for lower electronic states (139 atoms): 283 s on one H200.", "r²SCAN+rVV10 force constants by finite differences in our DFT code, 5 runs (126 to 139 atoms): 429 to 2,571 s each on 16 vCPUs (AMD EPYC).", "r²SCAN+rVV10 force constants by finite differences in our DFT code, 2 runs (5 to 13 atoms): 88 to 249 s each on 8 vCPUs (AMD EPYC)."]}